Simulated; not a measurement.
{"formula": "CeRh2Sn", "space_group": "Amm2", "property": "Mössbauer parameters", "of": {"nucleus": "119Sn"}, "method": {"name": "r²SCAN", "program": "dft", "known_error": "In our tests its isomer shifts missed 27 measured ones by 0.12 mm/s on average, and its splittings were typically a quarter off, and too large for tin(II)."}, "notes": ["The parameters are for atoms at rest. Velocities are for the γ ray of 23.87 keV. The splitting has the sign of eQVzz, for the excited level's tabulated quadrupole moment Q of −132 mb (Stone, IAEA, INDC(NDS)-0833, 2021).", "The isomer shift is against CaSnO₃ or SnO₂, from the density at the nucleus by a straight line that is fitted to the measured shifts of 27 sites. How well it ranks similar crystals hasn't been tested.", "Spin–orbit coupling is left out, which can move the gradients at and beside Ce and Sn. In our tests it moved some heavy elements' by next to nothing, and Bi's in Bi₂Se₃ by over half.", "The remaining notes are on the crystal's structure and ground state.", "r²SCAN leaves the 4f electron of trivalent Ce at the Fermi level, which can make an insulator a metal. A partly filled 4f shell has several states in r²SCAN, and a calculation can end in one that is up to 0.1 eV per atom above the lowest."], "values": {"sites": {"Sn": {"isomer_shift_mm_per_s": 1.57, "quadrupole_splitting_mm_per_s": -0.94, "Vzz_1e21_V_per_m2": 10.7, "asymmetry": 0.57, "Vzz_axis": "along b"}}}, "structure": {"cell": {"a": 4.208, "b": 3.72, "c": 9.866}, "sites": [["Ce", "2a", 0, 0, 0], ["Rh", "2a", 0, 0, 0.2567], ["Rh", "2b", 0.5, 0, 0.4379], ["Sn", "2b", 0.5, 0, 0.7135]], "relaxed_in": "r²SCAN", "starting_structure": "a guess, made by putting other elements into another crystal's structure, and relaxing or resizing it with learned potentials"}, "ground_state": {"method": "r²SCAN", "program": "dft", "energy_above_hull_meV_per_atom": 0, "magnetic_order": "none"}, "notes_on_the_results": {"notes": ["By Löwdin's projections, Sn's valence shell holds 1.31 s and 2.74 p electrons, of which the p orbital along the axis of Vzz holds 0.84 electrons, and the two across it 0.95 each on average. These counts move charge from anions to cations, so they compare only between sites with like neighbours, and to about 0.03 electron. In our tests an imbalance of under 0.2 electron followed the gradient poorly. In a few test crystals an s electron was worth about +3.6 mm/s of shift, and a p electron −0.4."]}, "run_times": {"this_property": ["r²SCAN single point with electric field gradients, 2 runs (4 atoms): 65 s (5,040 k-points) and 2.0 min (12,960 k-points) on 16 vCPUs (Intel Xeon).", "r²SCAN single point (4 atoms, 2,880 k-points): 79 s on 4 vCPUs (AMD EPYC).", "Together these used 55 vCPU-minutes."]}}